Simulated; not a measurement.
{"formula": "LaMg7Zn5", "space_group": "Imm2", "property": "electric field gradients and quadrupole couplings", "method": {"name": "r²SCAN", "program": "dft", "known_error": "In our tests on 74 crystals, 83 quadrupole couplings of various elements lay typically 10% from the measured ones, and within 25% four times in five, though small ones can be far off."}, "caution": "Some of these results are doubtful; see the notes after them.", "structure": {"cell": {"a": 5.43, "b": 9.62, "c": 9.727}, "sites": [["La", "2a", 0, 0, 0], ["Mg", "2a", 0, 0, 0.3422], ["Mg", "2a", 0, 0, 0.6462], ["Mg", "2b", 0, 0.5, 0.2734], ["Mg", "4d", 0, 0.291, 0.4983], ["Mg", "4d", 0, 0.349, 0.9914], ["Zn", "2b", 0, 0.5, 0.7113], ["Zn", "8e", 0.249, 0.2555, 0.7463]], "relaxed_in": "r²SCAN", "starting_structure": "a calculated one from the Alexandria database"}, "values": {"sites": null}, "ground_state": {"method": "r²SCAN", "program": "dft", "energy_above_hull_meV_per_atom": 1, "magnetic_order": "none"}, "notes_on_the_results": {"notes": ["The gradients are for atoms at rest. Vzz is the tensor's principal value of largest size, in 10²¹ V/m², and η its asymmetry. C_Q is the size of eQVzz/h, for ¹³⁹La, which has spin 7/2 and Q = +206 mb (Stone, IAEA, INDC(NDS)-0833, 2021). A site's number counts its element's sites in the structure's order. None is given as a value, since a gradient at La didn't settle.", "The gradient at La didn't settle, since its Vzz of about −1.34 changes by 0.51 on a coarser mesh of k-points.", "Vzz at other sites: Mg1 +0.24, Mg2 −0.22, Mg3 +0.52, Mg4 +0.72, Mg5 −0.39, Zn1 +1.85, Zn2 −1.73.", "At another element's site that isn't called unsure, a coarser mesh of k-points may change the gradient by up to a quarter, or by 0.04 × 10²¹ V/m² where it is small."]}, "run_times": {"this_property": ["r²SCAN single point with electric field gradients, 2 runs (13 atoms): 19 s (375 k-points) and 32 s (768 k-points) on 16 vCPUs (AMD EPYC)."]}}